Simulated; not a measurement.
{"formula": "PbTeF6", "space_group": "P2_1/c", "property": "band gap", "method": {"name": "HSE06, without phonons or spin–orbit coupling, but for the values that name the coupling", "program": "dft", "known_error": "In our tests on ten halides of Tl or Pb, HSE06 without spin–orbit coupling missed the measured gap by 0.3 eV on average, either way."}, "notes": ["HSE06's band edges were sought on its k-mesh, at points where the ground state's bands lie at or near their edges, and where its own levels pointed to a narrower gap. So a place that symmetry doesn't fix is usually taken from those bands, and is only rough.", "The change that spin–orbit coupling makes to the gap is from HSE06 made self-consistent with it.", "HSE06's band edges weren't searched for again with the coupling, so its gap with that may really be narrower.", "In our tests on five halides of Tl or Pb, HSE06's gap with the coupling was 0.4 to 1.0 eV narrower than the measured one.", "Coordinates of k are in the reciprocal axes of the conventional cell."], "caution": "The crystal's structure or ground state is in some doubt; see the notes after the results.", "structure": {"cell": {"a": 4.616, "b": 12.815, "c": 8.469, "beta": 101.8}, "sites": [["Pb", "4e", 0.145, 0.0047, 0.3034], ["Te", "4e", 0.4387, 0.7247, 0.5327], ["F", "4e", 0.1803, 0.6034, 0.4621], ["F", "4e", 0.2002, 0.1821, 0.4401], ["F", "4e", 0.244, 0.6888, 0.8367], ["F", "4e", 0.2795, 0.5323, 0.0833], ["F", "4e", 0.3045, 0.1201, 0.8397], ["F", "4e", 0.3822, 0.1726, 0.1333]], "relaxed_in": "r²SCAN", "starting_structure": "a calculated one from the Materials Project"}, "values": {"band_gap_eV": 6.05, "gap_type": "indirect, but nearly direct", "valence_top_at": "zone-boundary point k = (0.5, 0, 0)", "conduction_bottom_at": "near k = (0.45, 0.24, −0.25)", "least_direct_gap_eV": 6.08, "least_direct_gap_at": "near k = (0.46, 0, −0.07)", "band_gap_with_spin_orbit_eV": 5.57, "least_direct_gap_with_spin_orbit_eV": 5.58}, "ground_state": {"method": "r²SCAN", "program": "dft", "energy_above_hull_meV_per_atom": 0, "band_gap_eV": 5.23, "band_gap_with_spin_orbit_eV": 4.73, "magnetic_order": "none"}, "notes_on_the_results": {"notes": ["At their nearest, the two edges' k-points lie 0.24 Å⁻¹ apart.", "The remaining notes are on the crystal's structure and ground state.", "The ground state's band edges weren't searched for again with spin–orbit coupling, so its gap with that may be too wide."]}, "run_times": {"this_property": ["HSE06 single point with band energies, 2 runs (32 atoms): 18 s (8 k-points, bands at 4 k-points) and 39 s (12 k-points, bands at 9 k-points) on 16 vCPUs (AMD EPYC).", "HSE06+SOC single point with band energies (32 atoms, 8 k-points, bands at 4 k-points): 2.2 min on 32 vCPUs (AMD EPYC).", "Together these used 85 vCPU-minutes."]}}